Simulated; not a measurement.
{"formula": "MnNi5S", "space_group": "P4/mmm", "property": "magnetic ground state among collinear orders", "method": {"name": "r²SCAN", "program": "dft", "known_error": "On metals of V to Ni other than oxides and halides in our tests, it told rightly whether a magnet has a net moment or is an antiferromagnet in 82 of 96, made strong magnets' net moments 14% too large on average, and gave moments to 13 of 22 that have no magnetic order. Its competing phases and elements may have used any of our builds. Put on one zero, their energies agreed within 0.13 meV per atom in nine of ten, but about one magnetic run in fifty ended in another state."}, "notes": ["The moments are spins alone, and a site's is that within a sphere whose radius is about 0.4 of its atom's shortest bond.", "A label such as Ni1 counts that element's sites, in the structure's order.", "Plain r²SCAN's moments in the antiferromagnetic metals that we tested were about right where the measured ones are large, but 1 to 2 μB too high where those are about 2 μB or less. Plain r²SCAN also gives moments, small or large, to many metals that have no magnetic order."], "caution": "Some of these results are doubtful; see the notes after them.", "structure": {"cell": {"a": 3.571, "c": 6.308}, "sites": [["Mn", "1a", 0, 0, 0], ["Ni", "1c", 0.5, 0.5, 0], ["Ni", "4i", 0, 0.5, 0.2882], ["S", "1d", 0.5, 0.5, 0.5]], "relaxed_in": "r²SCAN", "starting_structure": "a calculated one from the Alexandria database"}, "values": {"magnetic_order": "antiferromagnetic", "kind_of_order_is_decided_in_this_method": true, "net_moment_μB_per_formula_unit": 0.0, "site_moments_μB": {"Mn": [3.78, -3.78], "Ni1": [0.54, -0.54], "Ni2": [0.41, -0.41]}, "list_of_orders": [{"order": "the ground state's order (spins opposed in none of the Mn–Mn pairs at 3.57 Å and all at 6.29 Å)", "energy_meV_per_magnetic_atom": -18.8}, {"order": "parallel spins", "energy_meV_per_magnetic_atom": 0}, {"order": "spins opposed in half of the Mn–Mn pairs at 3.57 Å and none at 6.29 Å", "energy_meV_per_magnetic_atom": 57}, {"order": "spins opposed in half of the Mn–Mn pairs at 3.57 Å and all at 6.29 Å", "energy_meV_per_magnetic_atom": 59}, {"order": "spins opposed in all of the Mn–Mn pairs at 3.57 Å and all at 6.29 Å", "energy_meV_per_magnetic_atom": 80}]}, "ground_state": {"method": "r²SCAN", "program": "dft", "energy_above_hull_meV_per_atom": 100}, "notes_on_the_results": {"notes": ["By their coarse meshes of k-points, the list's energies can be several meV off.", "Spins are parallel out to 5.65 Å, and opposed in all of the Mn–Mn pairs at 6.31 Å and in all of the Ni1–Ni1 pairs at 6.31 Å. That leaves out the Ni atoms with smaller moments. The spins form alternating (001) layers, 6.3 Å apart. The pairs that S bridges at over 140° are Ni–S–Ni at 4.46 Å (180°), all opposed.", "This is the lowest state found from seven collinear starts. The list's distances and energies, per magnetic atom, are from rougher runs with fewer k-points, on the structure relaxed from parallel spins. With the two compared states relaxed and with the full k-points, this state lies 18.7 meV per magnetic atom below parallel spins. The list leaves out further states, from +83 up. The atoms that count as magnetic here are all of the Mn and 1/5 of the Ni."]}}